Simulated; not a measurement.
{"series": "Ions by the loss of Br from CBrI2X, in the gas", "what_changes": "the ligand X", "about": "These values are gathered from the members' own records, and the series may have further members that aren't given here. A pair of members is compared in the methods that have both. The methods disagree on it if two put it in opposite orders, each by more than any stated margin, and it's otherwise too close to tell if one is within that margin. Signs are counted likewise. A percentage is null where the mean size is within the margin. Agreement between methods doesn't show that they're right.", "quantities": [{"quantity": "the threshold at 0 K of dissociative attachment, with the electron on what is lost, in eV", "methods_and_checks": ["A threshold is the least energy that an electron has to bring for the parts at rest, with no barrier or resonance calculated, and a negative one means that the step gives out energy. Single points in PySCF, in a triple-zeta basis with diffuse functions (quadruple zeta for CCSD(T)), on ωB97X-D3(BJ) structures, with a shared spin–orbit shift and, unless the value is vertical, zero-point energy. A member may never have been made. Each ion has the lowest form that any start reached. Other isomers weren't searched for, and may lie lower. Thresholds of attachment aren't checked against measurements."], "members": [{"member": "e⁻ + CHBrI2 → CHI2 + Br⁻ (X = H)", "ωB97M-V": -0.78, "PBE0-D3(BJ)": -0.83, "r²SCAN-D4": -0.99, "B2GP-PLYP-D3(BJ)": -0.75, "CCSD(T)": -0.81}, {"member": "e⁻ + CFBrI2 → CFI2 + Br⁻ (X = F)", "ωB97M-V": -0.8, "PBE0-D3(BJ)": -0.89, "r²SCAN-D4": -1.02, "B2GP-PLYP-D3(BJ)": -0.81, "CCSD(T)": -0.83}, {"member": "e⁻ + CClBrI2 → CClI2 + Br⁻ (X = Cl)", "ωB97M-V": -1.07, "PBE0-D3(BJ)": -1.16, "r²SCAN-D4": -1.31, "B2GP-PLYP-D3(BJ)": -1.03, "CCSD(T)": -1.07}], "agreement": {"margin": 0.05, "all methods": {"on_each_member's_sign": {"agree": 3, "disagree": 0}, "on_each_pair's_order": {"agree": 2, "disagree": 0, "too_close_to_tell": 1}}, "PBE0-D3(BJ) against ωB97M-V": {"on_each_member's_sign": {"agree": 3, "disagree": 0}, "on_each_pair's_order": {"agree": 2, "disagree": 0, "too_close_to_tell": 1}, "mean_difference": -0.0767, "mean_absolute_difference_as_percent_of_the_mean_size": 8.7, "mean_absolute_difference_in_changes_between_members_as_percent_of_their_mean_size": 13.8}, "r²SCAN-D4 against ωB97M-V": {"on_each_member's_sign": {"agree": 3, "disagree": 0}, "on_each_pair's_order": {"agree": 2, "disagree": 0, "too_close_to_tell": 1}, "mean_difference": -0.223, "mean_absolute_difference_as_percent_of_the_mean_size": 25.3, "mean_absolute_difference_in_changes_between_members_as_percent_of_their_mean_size": 10.3}, "B2GP-PLYP-D3(BJ) against ωB97M-V": {"on_each_member's_sign": {"agree": 3, "disagree": 0}, "on_each_pair's_order": {"agree": 2, "disagree": 0, "too_close_to_tell": 1}, "mean_difference": 0.02, "mean_absolute_difference_as_percent_of_the_mean_size": 3.0, "mean_absolute_difference_in_changes_between_members_as_percent_of_their_mean_size": 17.2}, "CCSD(T) against ωB97M-V": {"on_each_member's_sign": {"agree": 3, "disagree": 0}, "on_each_pair's_order": {"agree": 2, "disagree": 0, "too_close_to_tell": 1}, "mean_difference": -0.02, "mean_absolute_difference_as_percent_of_the_mean_size": 2.3, "mean_absolute_difference_in_changes_between_members_as_percent_of_their_mean_size": 10.3}}}, {"quantity": "the threshold at 0 K of dissociative ionisation, in eV", "methods_and_checks": ["A threshold is the least energy that an electron has to bring for the parts at rest, with no barrier or resonance calculated, and a negative one means that the step gives out energy. Single points in PySCF, in a triple-zeta basis with diffuse functions (quadruple zeta for CCSD(T)), on ωB97X-D3(BJ) structures, with a shared spin–orbit shift and, unless the value is vertical, zero-point energy. A member may never have been made. Each ion has the lowest form that any start reached. Other isomers weren't searched for, and may lie lower. The check that follows covers only the members that are marked as within it. On 16 measured thresholds of dissociative ionisation (of halomethanes, three hydrides and three carbonyls), ωB97M-V is off by a mean of 0.25 eV (2.1%), which passes the limit of 3% that was set beforehand, as do its trends."], "members": [{"member": "e⁻ + CHBrI2 → CHI2⁺ + Br + 2 e⁻ (X = H)", "note": "It's within the check.", "ωB97M-V": 10.26, "PBE0-D3(BJ)": 10.25, "r²SCAN-D4": 10.14, "B2GP-PLYP-D3(BJ)": 10.16, "CCSD(T)": 10.19}, {"member": "e⁻ + CFBrI2 → CFI2⁺ + Br + 2 e⁻ (X = F)", "note": "It's within the check.", "ωB97M-V": 10.08, "PBE0-D3(BJ)": 10.08, "r²SCAN-D4": 9.99, "B2GP-PLYP-D3(BJ)": 10.03, "CCSD(T)": 10.08}, {"member": "e⁻ + CClBrI2 → CClI2⁺ + Br + 2 e⁻ (X = Cl)", "note": "It's within the check.", "ωB97M-V": 9.8, "PBE0-D3(BJ)": 9.75, "r²SCAN-D4": 9.61, "B2GP-PLYP-D3(BJ)": 9.73, "CCSD(T)": 9.8}], "agreement": {"margin": 0.05, "all methods": {"on_each_member's_sign": {"agree": 3, "disagree": 0}, "on_each_pair's_order": {"agree": 3, "disagree": 0}}, "PBE0-D3(BJ) against ωB97M-V": {"on_each_member's_sign": {"agree": 3, "disagree": 0}, "on_each_pair's_order": {"agree": 3, "disagree": 0}, "mean_difference": -0.02, "mean_absolute_difference_as_percent_of_the_mean_size": 0.2, "mean_absolute_difference_in_changes_between_members_as_percent_of_their_mean_size": 10.9}, "r²SCAN-D4 against ωB97M-V": {"on_each_member's_sign": {"agree": 3, "disagree": 0}, "on_each_pair's_order": {"agree": 3, "disagree": 0}, "mean_difference": -0.133, "mean_absolute_difference_as_percent_of_the_mean_size": 1.3, "mean_absolute_difference_in_changes_between_members_as_percent_of_their_mean_size": 21.7}, "B2GP-PLYP-D3(BJ) against ωB97M-V": {"on_each_member's_sign": {"agree": 3, "disagree": 0}, "on_each_pair's_order": {"agree": 3, "disagree": 0}, "mean_difference": -0.0733, "mean_absolute_difference_as_percent_of_the_mean_size": 0.7, "mean_absolute_difference_in_changes_between_members_as_percent_of_their_mean_size": 10.9}, "CCSD(T) against ωB97M-V": {"on_each_member's_sign": {"agree": 3, "disagree": 0}, "on_each_pair's_order": {"agree": 3, "disagree": 0}, "mean_difference": -0.0233, "mean_absolute_difference_as_percent_of_the_mean_size": 0.2, "mean_absolute_difference_in_changes_between_members_as_percent_of_their_mean_size": 15.2}}}, {"quantity": "the threshold at 0 K of dissociative attachment, with the electron on what remains, in eV", "methods_and_checks": ["A threshold is the least energy that an electron has to bring for the parts at rest, with no barrier or resonance calculated, and a negative one means that the step gives out energy. Single points in PySCF, in a triple-zeta basis with diffuse functions (quadruple zeta for CCSD(T)), on ωB97X-D3(BJ) structures, with a shared spin–orbit shift and, unless the value is vertical, zero-point energy. A member may never have been made. Each ion has the lowest form that any start reached. Other isomers weren't searched for, and may lie lower. Thresholds of attachment aren't checked against measurements."], "members": [{"member": "e⁻ + CHBrI2 → CHI2⁻ + Br (X = H)", "ωB97M-V": 0.55, "PBE0-D3(BJ)": 0.66, "r²SCAN-D4": 0.54, "B2GP-PLYP-D3(BJ)": 0.65, "CCSD(T)": 0.52}, {"member": "e⁻ + CFBrI2 → CFI2⁻ + Br (X = F)", "ωB97M-V": -0.04, "PBE0-D3(BJ)": 0.02, "r²SCAN-D4": -0.17, "B2GP-PLYP-D3(BJ)": 0.02, "CCSD(T)": -0.08}, {"member": "e⁻ + CClBrI2 → CClI2⁻ + Br (X = Cl)", "ωB97M-V": -0.11, "PBE0-D3(BJ)": -0.08, "r²SCAN-D4": -0.26, "B2GP-PLYP-D3(BJ)": -0.05, "CCSD(T)": -0.18}], "agreement": {"margin": 0.05, "all methods": {"on_each_member's_sign": {"agree": 1, "disagree": 0, "too_close_to_tell": 2}, "on_each_pair's_order": {"agree": 3, "disagree": 0}}, "PBE0-D3(BJ) against ωB97M-V": {"on_each_member's_sign": {"agree": 2, "disagree": 0, "too_close_to_tell": 1}, "on_each_pair's_order": {"agree": 3, "disagree": 0}, "mean_difference": 0.0667, "mean_absolute_difference_as_percent_of_the_mean_size": 28.6, "mean_absolute_difference_in_changes_between_members_as_percent_of_their_mean_size": 12.1}, "r²SCAN-D4 against ωB97M-V": {"on_each_member's_sign": {"agree": 2, "disagree": 0, "too_close_to_tell": 1}, "on_each_pair's_order": {"agree": 3, "disagree": 0}, "mean_difference": -0.0967, "mean_absolute_difference_as_percent_of_the_mean_size": 41.4, "mean_absolute_difference_in_changes_between_members_as_percent_of_their_mean_size": 21.2}, "B2GP-PLYP-D3(BJ) against ωB97M-V": {"on_each_member's_sign": {"agree": 1, "disagree": 0, "too_close_to_tell": 2}, "on_each_pair's_order": {"agree": 3, "disagree": 0}, "mean_difference": 0.0733, "mean_absolute_difference_as_percent_of_the_mean_size": 31.4, "mean_absolute_difference_in_changes_between_members_as_percent_of_their_mean_size": 6.1}, "CCSD(T) against ωB97M-V": {"on_each_member's_sign": {"agree": 2, "disagree": 0, "too_close_to_tell": 1}, "on_each_pair's_order": {"agree": 3, "disagree": 0}, "mean_difference": -0.0467, "mean_absolute_difference_as_percent_of_the_mean_size": 20.0, "mean_absolute_difference_in_changes_between_members_as_percent_of_their_mean_size": 6.1}}}]}